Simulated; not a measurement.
{"formula": "CaMgMnF6", "space_group": "P-31c", "property": "surface energy and band edges", "of": {"face": "(1 0 -1 2)", "termination": "F, with F at 0.12 Å and F at 0.44 Å beneath it as cut"}, "method": {"name": "r²SCAN+U (U = 1.7 eV on Mn) on a slab, with HSE06 for the band edges that are marked so", "program": "dft", "known_error": "Magnets with a gap are untested, and on ten faces of other crystals ionisation energies were on average 0.8 eV too low in r²SCAN and 0.4 eV off in HSE06, and up to 1.7 and 1.1 too low. No slab in those tests had a U."}, "notes": ["The slab was started in the crystal's magnetic order, and no other was tried at the face.", "The band edges are the crystal's own, and leave out the face's states in the gap.", "The moments are sizes, for each element's outermost atoms, however deep those lie. Each is within a sphere whose radius is about 0.4 of its atom's shortest bond, so a change in that bond at the face changes the value by that alone.", "The cut breaks 5.6 Mn–F (2.15 Å), 2.8 Ca–F (2.25 Å) and 2.8 Mg–F (1.99 Å) bonds per nm², for the two new faces together.", "With a U, the d or f electrons at a face may have several states, and no other was sought.", "The slab is bare and stoichiometric. A learned potential (PET-OMat) chose its cut and starting positions, from which r²SCAN+U relaxed it, with its middle held. A reconstruction may have been missed.", "The remaining notes are on the crystal's structure and ground state.", "In our tests on five chlorides and bromides, the gap in r²SCAN with a U was up to 1.5 eV too narrow. We have tested no fluoride, whose gap may be several eV too narrow.", "r²SCAN+U can choose the wrong magnetic order, or give one to a crystal that really has none."], "caution": "The crystal's structure or ground state is in some doubt; see the notes after the results.", "structure": {"cell": {"a": 5.465, "c": 8.875}, "sites": [["Ca", "2c", "1/3", "2/3", 0.25], ["Mg", "2d", "2/3", "1/3", 0.25], ["Mn", "2b", 0, 0, 0], ["F", "12i", 0.0364, 0.3509, 0.6285]], "relaxed_in": "r²SCAN+U (U = 1.7 eV on Mn)", "starting_structure": "a calculated one from the Alexandria database", "slab": {"atoms": 108, "thickness_A": 19.4, "surface_cell": {"a": 5.47, "b": 12.98, "gamma": 90.0}}}, "values": {"surface_energy_J_per_m2": 0.55, "ionisation_energy_eV": 7.11, "electron_affinity_eV": 2.17, "ionisation_energy_hse06_eV": 7.9, "electron_affinity_hse06_eV": 1.83, "gap_at_face_eV": 4.54, "filled_surface_states_above_valence_top_eV": 0.41, "tensile_surface_stress_averaged_over_directions_N_per_m": 0.7, "outer_atoms_move_out_from_slab_middle_A": {"F": -0.06}, "moment_within_spheres_of_topmost_atoms_μB": {"Mn": 4.13}, "their_moment_within_spheres_in_the_crystal_μB": {"Mn": 4.32}}, "ground_state": {"method": "r²SCAN+U", "program": "dft", "energy_above_hull_meV_per_atom": 75, "magnetic_order": "antiferromagnetic", "kind_of_order_is_decided_in_this_method": false}, "notes_on_the_results": {"notes": ["The remaining notes are on the crystal's structure and ground state.", "The magnetic order is undecided, since the lowest states are too close to rank with confidence.", "The gap depends on the order: in r²SCAN+U and on the same k-points, another state, with a net moment of 5.0 μB per formula unit, has a gap that is 0.34 eV narrower."]}, "run_times": {"this_property": ["The learned potential PET-OMat, first guess at the structure, which DFT may not use (18 atoms): 9 s on 4 vCPUs (Intel Xeon).", "The learned potential PET-OMat, screening and relaxations of candidate slabs, 4 runs: from 1.8 min (at most 96 atoms, 1 face) to 8.0 min (at most 96 atoms, 11 faces) on 16 vCPUs (AMD EPYC), summing to 19 min.", "r²SCAN+U relaxation in a fixed cell, 7 runs (6 k-points, spin-polarised, cell with vacuum): from 61 s (54 atoms, 5 steps) to 4.2 min (54 atoms, 9 steps) on 16 vCPUs, summing to 14 min.", "r²SCAN+U single point, 12 runs (spin-polarised): from 18 s (72 atoms, 3 k-points, cell with vacuum) to 2.5 min (108 atoms, 8 k-points, cell with vacuum) on 16 vCPUs, summing to 14 min.", "r²SCAN+U single point, 2 runs (18 atoms, spin-polarised): 21 s (48 k-points) and 56 s (64 k-points) on 4 vCPUs (Intel Xeon).", "r²SCAN+U single point with band energies, 3 runs (8 k-points, bands at 22 k-points, spin-polarised, cell with vacuum): from 4.0 min (108 atoms) to 5.8 min (90 atoms) on 16 vCPUs, summing to 14 min.", "r²SCAN+U single point with band energies, 2 runs (18 atoms, bands at 1 k-point, spin-polarised): 20 s (24 k-points) and 22 s (48 k-points) on 4 vCPUs (Intel Xeon).", "HSE06 single point (18 atoms, 24 k-points, spin-polarised): 23 s on 16 vCPUs (AMD EPYC).", "HSE06 single point, 2 runs (spin-polarised, cell with vacuum): 2.0 min (72 atoms, 3 k-points) and 2.1 min (54 atoms, 6 k-points) on 16 vCPUs (AMD EPYC).", "Together these used 17 vCPU-hours.", "These runs were for 4 cuts of its faces together."]}}